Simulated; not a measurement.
{"formula": "K3Cr2P3S12", "space_group": "P2_1/c", "property": "the band gap in LAK, TASK, mTASK or HLE17, semilocal stand-ins for a hybrid", "method": {"name": "a meta-GGA made for gaps, starting from the crystal as relaxed in r²SCAN+rVV10", "program": "VASP 6.6.1", "settings": {"functional": "HLE17"}, "run_in": "HLE17", "in_general": "Each meta-GGA is self-consistent on the ground state's structure and magnetic order, without spin–orbit coupling. Against measured gaps, our mean signed errors for s–p semiconductors and for insulators over 4.5 eV were: TASK +0.1 and −0.5 eV, mTASK +0.4 and +0.5, LAK −0.2 and −2.4, HLE17 −0.3 and −1.7, and r²SCAN −0.6 and −2.5. All were low for oxides with empty d shells, and TASK averaged −0.7 in oxides and fluorides. VASP gives the levels, and our own scripts find the band edges. Any check in GPAW calls Libxc through a wrapper of our own for LAK and HLE17, and makes some of its PAW files afresh.", "caveats": ["HLE17's authors scaled its exchange and correlation empirically, partly to match semiconductors' measured band gaps, and this crystal may have been among those used."]}, "values": {"band_gap_in_HLE17_in_eV": 1.86, "excess_of_the_least_direct_gap_over_the_band_gap_in_HLE17_in_eV": 0.01}, "structure": {"cell": {"a": 9.711, "b": 11.987, "c": 19.288, "beta": 113.69}, "sites": [["K", "4e", 0.1938, 0.1324, 0.1998], ["K", "4e", 0.2786, 0.0723, 0.5455], ["K", "4e", 0.2996, 0.0742, 0.8813], ["Cr", "4e", 0.2394, 0.7249, 0.7911], ["Cr", "4e", 0.2261, 0.7169, 0.6028], ["P", "4e", 0.0268, 0.1801, 0.3522], ["P", "4e", 0.2471, 0.7444, 0.4491], ["P", "4e", 0.4867, 0.6216, 0.7468], ["S", "4e", 0.0621, 0.6553, 0.6667], ["S", "4e", 0.0571, 0.6262, 0.0719], ["S", "4e", 0.0845, 0.6117, 0.2527], ["S", "4e", 0.1156, 0.6492, 0.8669], ["S", "4e", 0.1202, 0.6299, 0.477], ["S", "4e", 0.2476, 0.1714, 0.3877], ["S", "4e", 0.2915, 0.1142, 0.7114], ["S", "4e", 0.3918, 0.6797, 0.4061], ["S", "4e", 0.3827, 0.553, 0.6405], ["S", "4e", 0.3741, 0.684, 0.0507], ["S", "4e", 0.3973, 0.7147, 0.2272], ["S", "4e", 0.3935, 0.5593, 0.8171]], "relaxed_in": "r²SCAN+rVV10", "starting_structure": "a measured one from the Crystallography Open Database"}, "notes_on_the_results": {"notes": ["Band gap in HLE17, by VASP, on the structure and in the magnetic order that r²SCAN+rVV10 gave: 1.86 eV, indirect, from a point near k = (0.27, 0.02, −0.1) to the zone-boundary point k = (0, 0.5, 0). The least direct gap is 1.87 eV, at a point near k = (0.07, 0.39, −0.13). Here k is in the reciprocal axes of the conventional cell.", "Band gap in r²SCAN+rVV10 itself, by our DFT code in the ground state: 2.15 eV, indirect, from the zone-boundary point k = (0.5, 0, 0) to the zone-boundary point k = (0, 0.5, 0).", "Moments within atomic spheres in HLE17: Cr 3.02 μB (r²SCAN+rVV10 has 2.72)."]}, "run_times": {"this_calculation": ["VASP, HLE17 ground state and band-edge search, including its r²SCAN start (80 atoms, 6 k-points, spin-polarised): 19 h on 60 vCPUs (Intel Xeon)."]}}